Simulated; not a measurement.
{"formula": "Ni8Pt6Al", "space_group": "P-1", "property": "orbital make-up of the electronic states", "method": {"name": "r²SCAN, with Löwdin's projections of the states", "program": "our DFT code", "known_error": "In our tests on 61 crystals, our DFT code and VASP agreed within 0.05 eV on a centre and 1 point on a share nine times in ten, but another choice of orbitals often changes a share by 10 to 60% of itself, and typically moves a centre by 0.1 eV, or by 0.3 for an early metal's d and 0.7 for a metal's p."}, "notes": ["Our DFT code projects the states on free atoms' orbitals, made orthogonal by Löwdin's method, and our own script averages over energy, so counts and shares are approximate.", "A shell's centre is the mean energy of the middle 80% of its filled states, over all its element's atoms, and its marks are the means around their 10% and 90% points. Its count includes its share of the bonds, so a formally empty shell has one too.", "Energies are from the Fermi level, and states are counted down to −12 eV, or −17 for Al 3p. A shell may have gaps between its marks, so its centre is a mean and needn't be a level. Weight in a distant band can pull a mark far out, and the centre too.", "Densities of states are of both spins, and are converged to about 5%, except beside narrow peaks and in dips. Those at the Fermi level are averaged over about 0.1 eV, so beside a steep edge they take in its tail.", "The rest of the states lies in shells that aren't named, such as most elements' outer s, or in no orbital, as between the atoms. Most metals' empty p shells aren't projected on, so their neighbours' counts and shares take in part of that weight.", "These states are calculated without spin–orbit coupling, which would split Pt 5d.", "The remaining notes are on the crystal's structure and ground state.", "r²SCAN can give a metal moments that are too large, or that the real one lacks, and can choose the wrong order."], "structure": {"cell": {"a": 4.588, "b": 6.887, "c": 6.926, "alpha": 95.65, "beta": 108.28, "gamma": 108.82}, "sites": [["Ni", "2i", 0.0603, 0.4679, 0.3316], ["Ni", "2i", 0.2762, 0.8621, 0.3335], ["Ni", "2i", 0.3314, 0.3338, 0.6651], ["Ni", "2i", 0.3932, 0.8012, -0.0006], ["Pt", "2i", 0.1379, 0.9435, 0.6754], ["Pt", "2i", 0.1932, 0.3935, 0.993], ["Pt", "2i", 0.4796, 0.2753, 0.3406], ["Al", "1a", 0, 0, 0]], "relaxed_in": "r²SCAN", "starting_structure": "a calculated one from the Alexandria database"}, "values": {"filled_shells": {"Ni 3d": {"electrons_per_atom": 8.8, "centre_eV": -2.07, "lower_mark_eV": -4.3, "upper_mark_eV": -0.7}, "Pt 5d": {"electrons_per_atom": 9.0, "centre_eV": -3.91, "lower_mark_eV": -6.1, "upper_mark_eV": -1.1}, "Al 3p": {"electrons_per_atom": 2.4, "centre_eV": -4.79, "lower_mark_eV": -7.7, "upper_mark_eV": -1.5}}, "states_at_the_fermi_level_per_eV_per_atom": 0.96, "mean_states_per_eV_per_atom_in_ranges_from_the_fermi_level": {"−1.5 to 0 eV": 1.54, "−0.3 to 0 eV": 0.9, "0 to 0.3 eV": 1.09, "0 to 1.5 eV": 0.59}, "shares_at_the_fermi_level_percent": {"Ni 3d": 66, "Pt 5d": 25, "Al 3p": 1, "the rest": 8}, "states_at_the_fermi_level_per_eV_per_atom_of_its_element": {"Ni 3d": 1.18, "Pt 5d": 0.59, "Al 3p": 0.19}}, "ground_state": {"method": "r²SCAN", "program": "our DFT code", "energy_above_hull_meV_per_atom": 50, "magnetic_order": "ferromagnetic"}, "notes_on_the_results": {"notes": ["Within 1.5 eV of the Fermi level the density of states, per eV and atom and averaged over about 0.1 eV, is highest (2.22) at −1.30 eV. Within 1.5 eV of the Fermi level it is lowest (0.31) at the upper end of that range."]}, "run_times": {"this_property": ["Our DFT code, r²SCAN single point with density of states (15 atoms, 324 k-points, 1,760-point k-mesh for the density of states, spin-polarised): 5.4 min on 16 vCPUs (Intel Xeon)."]}}